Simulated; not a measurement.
{"formula": "Ca2MgNi2", "space_group": "C2/c", "property": "electric field gradients and quadrupole couplings", "method": {"name": "r²SCAN", "program": "our DFT code", "known_error": "In our tests on 74 crystals, 83 quadrupole couplings of various elements lay typically 10% from the measured ones, and within 25% four times in five, though small ones can be far off."}, "notes": ["The gradients are for atoms at rest. Vzz is the tensor's principal value of largest size. A coupling is the size of eQVzz/h, for the isotope's tabulated quadrupole moment Q (Stone, IAEA, INDC(NDS)-0833, 2021).", "The gradient at Ni is less sure than the known error says. In our repeats of gradients over 0.3 × 10²¹ V/m² that passed our other checks, our DFT code's and VASP's sizes differed by over a quarter at 17 of 48 sites of Ni and 12 of 44 of Ir, against 4% of all others."], "caution": "Some of these results are doubtful; see the notes after them.", "values": {"sites": {"Ca": {"Vzz_1e21_V_per_m2": 2.48, "asymmetry": 0.6, "isotope": "43Ca", "quadrupole_coupling_size_MHz": 2.44, "highest_NQR_line_MHz": 0.504}, "Mg": {"Vzz_1e21_V_per_m2": -1.42, "asymmetry": 0.57, "Vzz_axis": "at 59° to its shortest bond (to Ni)", "isotope": "25Mg", "quadrupole_coupling_size_MHz": 6.81, "highest_NQR_line_MHz": 1.94}, "Ni": {"Vzz_1e21_V_per_m2": 0.82, "asymmetry": 0.34, "isotope": "61Ni", "quadrupole_coupling_size_MHz": 3.23, "highest_NQR_line_MHz": 1.64}}}, "structure": {"cell": {"a": 9.871, "b": 5.695, "c": 7.697, "beta": 103}, "sites": [["Ca", "8f", 0.1484, 0.1382, 0.1466], ["Mg", "4e", 0, 0.6099, 0.25], ["Ni", "8f", 0.1481, 0.3474, 0.5044]], "relaxed_in": "r²SCAN", "starting_structure": "a calculated one from the Alexandria database"}, "ground_state": {"method": "r²SCAN", "program": "our DFT code", "energy_above_hull_meV_per_atom": 37, "magnetic_order": "none"}, "notes_on_the_results": {"notes": ["At Ca and Ni, a coarser mesh of k-points may change the gradient by up to a quarter, or by 0.04 × 10²¹ V/m² where it is small."]}, "run_times": {"this_property": ["Our DFT code, r²SCAN single point with electric field gradients, 2 runs (10 atoms): 40 s (968 k-points) and 71 s (1,920 k-points) on 16 vCPUs (Intel Xeon)."]}}